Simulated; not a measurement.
{"formula": "RaTi(BO3)2", "space_group": "R-3m", "property": "refractive index and optical absorption", "method": {"name": "r²SCAN by independent particles, moved to HSE06's gap, without excitons, local fields, phonons or spin–orbit coupling", "program": "dft", "known_error": "In our tests on 54 crystals with direct gaps over 1.2 eV, it missed the refractive index measured below the gap by 3% on average, while Abbe numbers were about a quarter too high, and absorption near the edge was often only half the measured."}, "notes": ["The onsets share the error of HSE06's gap. In our tests on 25 oxides of early transition metals to which it gave 2 to 4 eV, HSE06 missed the measured gap, mostly an edge of absorption, by 0.4 eV on average, and was usually too wide.", "The remaining notes are on the crystal's structure and ground state.", "Nearly all the compounds of Ra from which the hull is built are copies of like elements' compounds, so a missing competing phase is likelier than usual.", "The gap in r²SCAN is typically 20 to 30% too narrow, by our tests."], "values": {"refractive_index_at_long_wavelengths": 1.9, "electronic_permittivity": 3.61, "refractive_index_at_589_nm": 1.94, "refractive_index_at_589_nm_by_polarisation": {"across c": 1.99, "along c": 1.85}, "birefringence_at_long_wavelengths": 0.123, "birefringence_at_589_nm": 0.137, "abbe_number": 28, "onset_of_direct_absorption_at_1_per_μm_eV": 4.5, "onset_above_band_gap_eV": 0.62, "onset_of_direct_absorption_at_10_per_μm_eV": 4.78, "direct_absorption_at_589_nm_per_μm": 0, "efficiency_of_an_ideal_solar_cell_0.5_μm_thick_by_direct_absorption_percent": 0.0}, "structure": {"cell": {"a": 5.093, "c": 16.492}, "sites": [["Ra", "3a", 0, 0, 0], ["Ti", "3b", 0, 0, 0.5], ["B", "6c", 0, 0, 0.2336], ["O", "18h", 0.1552, 0.8448, 0.2366]], "relaxed_in": "r²SCAN", "starting_structure": "a guess, made by putting other elements into another crystal's structure, with its cell estimated from like compounds, by learned potentials and a fit to DFT's volumes"}, "ground_state": {"method": "r²SCAN", "program": "dft", "energy_above_hull_meV_per_atom": 0, "magnetic_order": "none"}, "notes_on_the_results": {"notes": ["Every transition is moved up by 1.32 eV, which makes the least direct gap 3.89 eV, as in HSE06. That is also its band gap, to within 0.02 eV.", "The transition across r²SCAN's least direct gap, at Γ, is forbidden or nearly so: its Kane energy 2|p|²/m is under 0.01 eV. The first transition at that point whose mean Kane energy is 1 eV or more lies 0.89 eV higher.", "Direct absorption that is under 1 per μm, but can still matter in a thick piece, begins at the least direct gap of 3.89 eV.", "The polarisations' onsets lie close together: their spread, from where one reaches 1 per μm to where all do, is 0.04 eV.", "Up to 11 eV, the mean ε₂, smoothed by 0.1 eV, has peaks of 4.7 at 5.8 eV, 2.2 at 7.6 eV and 2.7 at 8.8 eV.", "The remaining notes are on the crystal's structure and ground state.", "The crystal's relaxation began in space group R-3 with 10 atoms in the primitive cell, and ended within 0.03 Å of the higher symmetry of space group R-3m."]}, "run_times": {"this_property": ["HSE06 single point with band energies (10 atoms, 81 k-points, bands at 3 k-points): 35 s on 16 vCPUs (Intel Xeon).", "r²SCAN single point with independent-particle optics, 2 runs (10 atoms, 196 k-points): 32 s (1 k-point for the optics, 26 empty bands) and 13 min (39 empty bands, k·p interpolation between the k-points) on 4 vCPUs (Intel Xeon).", "Together these used 65 vCPU-minutes."]}}